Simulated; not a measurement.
{"formula": "RhAs2", "space_group": "P2_1/c", "property": "doping limits", "method": {"name": "r²SCAN supercells of the charged native defects, at one k-point, corrected for their size, and set against HSE06's band edges", "program": "VASP 6.6.1, with our DFT code for the band edges and the permittivity, and pydefect 0.10.1 for the correction", "known_error": "Where two crystals' limits differed by 0.75 eV or more, the one with the lower value had reached the higher measured carrier density in 26 of 26 p-type pairs, mostly against three oxides, and 36 of 47 n-type ones, and in wide gaps the limits can be too hopeful by 0.7 eV or more."}, "notes": ["A limit is the Fermi level at which the first of these native defects costs nothing, and says nothing of whether a dopant dissolves or is shallow."], "caution": "The crystal's structure or ground state is in some doubt; see the notes after the results.", "values": {"host_band_gap_eV": 0.72, "p_type_limit_above_valence_band_eV": -0.9, "n_type_limit_below_conduction_band_eV": -0.81, "growth_for_these_limits": "the best for each doping"}, "structure": {"cell": {"a": 6.092, "b": 6.106, "c": 6.178, "beta": 114.17}, "sites": [["Rh", "4e", 0.2278, 0.0009, 0.2114], ["As", "4e", 0.1614, 0.1291, 0.8182], ["As", "4e", 0.3434, 0.6274, 0.1311]], "relaxed_in": "r²SCAN", "starting_structure": "a calculated one from the Materials Project"}, "ground_state": {"method": "r²SCAN", "program": "our DFT code", "energy_above_hull_meV_per_atom": 0, "magnetic_order": "none"}, "notes_on_the_results": {"notes": ["The limits are from vacancies of Rh and As; the vacancy of a whole As₂ group; interstitial Rh and As; the antisites Rh on As and As on Rh. Net charges are in brackets, with any spin. The elements' usual charges are no guide here, so each is taken with its electrons paired at growing charges of both signs, up to one that is too great for it, and beyond 4 only as far as its ions' full charges lead. Unpaired electrons are tried where one of those states has a level for them. A listed state needn't be the defect's stable one anywhere in the gap, and at a high charge may include carriers that the host traps beside it. A defect that rebuilds its bonds in a way that wasn't calculated may cost less, which would make a limit too hopeful. No group was calculated as an interstitial. The supercell has 72 atoms, and its images lie 11.3 Å apart. There, at one mean-value k-point, away from Γ, VASP relaxed 116 defect structures with PBEsol, and then, with r²SCAN, each defect's best at each charge that it held. A relaxation stops, often at its first step in the second functional, once it is predicted to gain under 4 meV more in the first or 8 meV in the second, and that gain is counted. One that runs out of steps may have up to 50 meV left. The size correction (after Kumagai and Oba) uses a static permittivity of 28 to 30 by axis, from our DFT code's perturbation theory with r²SCAN. That functional gives this crystal a direct gap of only 0.54 eV, so the permittivity is a rough one, from a coarse k-mesh that avoids the points of high symmetry.", "Aligned by the mean electrostatic potential, HSE06's valence-band top lies 0.19 eV below r²SCAN's, and its conduction-band bottom 0.11 eV above r²SCAN's, whose gap is 0.43 eV with the supercell's settings. The chemical potentials are bounded by the crystal's competing phases, calculated in our DFT code with r²SCAN at 0 K. Any lower form of its own formula is ignored.", "p-type limit: −0.90 eV, counted from the valence-band top into the gap, and so inside the band. Only with the Fermi level there would interstitial Rh (3+) and As on Rh (4+) cost nothing. This is in the growth that favours p-type doping most, with chemical potentials, counted from the elements at 0 K, of −0.97 eV for Rh and −0.37 eV for As.", "In that growth, with the Fermi level at the valence-band top, the formation energies, in the order in which the donors would pin it, are 2.70 eV for interstitial Rh (3+), 3.60 eV for As on Rh (4+), 4.24 eV for Rh on As (4+), 4.51 eV for interstitial As (4+, spin 1/2), 2.40 eV for interstitial Rh (2+, spin 1/2), 4.04 eV for Rh on As (3+, spin 1/2), 4.15 eV for interstitial As (3+), 2.79 eV for As on Rh (2+), 3.95 eV for Rh on As (2+), 4.33 eV for interstitial As (2+, spin 1/2), 2.64 eV for interstitial Rh (+), 2.65 eV for As on Rh (+, spin 1/2), 2.77 eV for the As vacancy (+), 3.62 eV for the Rh vacancy (+), 3.74 eV for Rh on As (+, spin 3/2) and 4.44 eV for interstitial As (+). Where a defect costs more at a greater charge, by these energies it never takes that charge with the Fermi level in the gap. Interstitial Rh (3+) has 5 As at 2.31 to 2.62 Å and 2 Rh at 2.65 to 2.76 Å.", "n-type limit: −0.81 eV, counted from the conduction-band bottom into the gap, and so inside the band. Only with the Fermi level there would the As₂ vacancy (5−, spin 1/2) cost nothing. This is in the growth that favours n-type doping most, with chemical potentials, counted from the elements at 0 K, of −1.16 eV for Rh and −0.27 eV for As, in equilibrium with solid RhAs₃ from the Materials Project.", "In that growth, with the Fermi level at the conduction-band bottom, the formation energies, in the order in which the acceptors would pin it, are 4.03 eV for the As₂ vacancy (5−, spin 1/2), 3.64 eV for the As₂ vacancy (4−), 2.80 eV for the Rh vacancy (3−), 2.84 eV for the As vacancy (3−), 2.12 eV for the As vacancy (2−, spin 1/2), 3.35 eV for the As₂ vacancy (3−, spin 1/2), 2.65 eV for the Rh vacancy (2−, spin 1/2), 2.95 eV for Rh on As (2−), 3.21 eV for the As₂ vacancy (2−), 5.72 eV for interstitial As (3−), 2.03 eV for the As vacancy (−), 2.87 eV for the Rh vacancy (−, spin 1), 3.16 eV for Rh on As (−, spin 1/2), 3.38 eV for interstitial Rh (−), 3.42 eV for the As₂ vacancy (−, spin 1/2) and 5.08 eV for interstitial As (−). Where a defect costs more at a greater charge, by these energies it never takes that charge with the Fermi level in the gap. Around the As₂ vacancy (5−, spin 1/2), its 6 nearest Rh (at first 3.02 to 3.11 Å away) move about 0.1 Å outwards, and its 7 nearest As (at first 3.20 to 3.63 Å away) move about 0.1 Å inwards, counted from where the group's middle was.", "The Rh vacancy (3+), the Rh vacancy (2+), the As vacancy (3+), the As vacancy (2+), the As₂ vacancy (2+), the As₂ vacancy (+), Rh on As (6+), Rh on As (5+) and As on Rh (3+) are left out, since each doesn't hold that charge here, and takes electrons from the valence band or from distant atoms. The As vacancy (4−), interstitial Rh (3−), interstitial Rh (2−), interstitial As (2−), Rh on As (4−), Rh on As (3−), As on Rh (2−) and As on Rh (−) are left out, since each doesn't hold that charge here, and gives electrons to the conduction band or to distant atoms. Whether a defect holds a charge was tested only in PBEsol or r²SCAN, so a state that is left out might be held with the Fermi level between r²SCAN's band edge and HSE06's. Both limits lie beyond r²SCAN's own band edges, so such a state could pin the Fermi level sooner. A hole or an electron in a wide orbital that is made of a band's own states is taken to move with that band's edge from r²SCAN to HSE06. The formation energies above include that change, which is 0.38 eV for the Rh vacancy (+), 0.38 eV for the As vacancy (+), 0.38 eV for interstitial Rh (3+), 0.19 eV for interstitial As (4+, spin 1/2), 0.75 eV for Rh on As (2+), 0.38 eV for Rh on As (4+), 0.38 eV for Rh on As (+, spin 3/2), 0.38 eV for Rh on As (3+, spin 1/2), 0.38 eV for As on Rh (2+), 0.75 eV for As on Rh (4+), 0.19 eV for As on Rh (+, spin 1/2), 0.21 eV for the Rh vacancy (3−), 0.42 eV for the As vacancy (3−), 0.11 eV for the As vacancy (2−, spin 1/2), 0.21 eV for the As₂ vacancy (4−), 0.11 eV for the As₂ vacancy (3−, spin 1/2), 0.32 eV for the As₂ vacancy (5−, spin 1/2), 0.21 eV for interstitial Rh (−), 0.21 eV for interstitial As (−) and 0.42 eV for interstitial As (3−). Far inside a band, a charge state that wasn't calculated can form first. So may one that the defect doesn't hold at the band's edge. Such a limit can therefore be too hopeful, by up to about 1 eV.", "The remaining notes are on the crystal's structure and ground state.", "An estimate puts this formula's other structure higher. It rests on a stored DFT result in ABINIT's r²SCAN, shifted by a fit to the scale of our DFT code's r²SCAN. Only the shift depends on a structure that a learned potential relaxed.", "In r²SCAN, a gap as narrow as this crystal's is often half the real one, or less."]}, "run_times": {"this_property": ["Our DFT code, r²SCAN single point (12 atoms, 48 k-points): 6 s on 4 vCPUs (AMD EPYC).", "Our DFT code, HSE06 single point with band energies (12 atoms, 72 k-points, bands at 7 k-points): 2.9 min on 16 vCPUs (AMD EPYC).", "Our DFT code, r²SCAN single point with band energies (12 atoms, 96 k-points, bands at 4 k-points): 9 s on 4 vCPUs (AMD EPYC).", "Our DFT code, r²SCAN DFPT permittivity and Born charges with their ground state (12 atoms, 40 k-points): 3.3 min on 16 vCPUs (AMD EPYC).", "Our DFT code, r²SCAN DFPT Γ-point phonons with their ground state (12 atoms, 40 k-points): 11 min on 16 vCPUs (AMD EPYC).", "pydefect, finite-size charge corrections, 158 runs: 2 to 4 s each on 4 vCPUs, summing to 7.1 min.", "Its runs, timed or not, include those on the perfect crystal, and any on an element, but not those behind its hull of competing phases."]}}